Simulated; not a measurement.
{"case": "Te in place of Ge or Si at the interface of Ge on Si(001)", "method": "The results below are calculated by density functional theory, and not measured. Each follows the name of its functional. The learned potential PET-MAD relaxed 135 starting structures. From its lowest, undistorted sites and displacements of the best, r²SCAN in our DFT code (PAW, 500 eV, Gaussian smearing of 0.1 eV) relaxed 25 to 0.02 eV/Å on a shifted 3×3 k-mesh, and gave the listed sites' values on 7×7. The cell keeps the clean superlattice's size. HSE06, also in our DFT code, ran on the whole cell at r²SCAN's structures. Its value is its difference from r²SCAN on 3×3, added to r²SCAN's. Taking that on 2×2 instead moves the energies and shifts that are given by up to 0.01 eV. Band edges are the bulk crystal's in the same functional, placed in the cell by the potential at its atoms. For the lower density, only each region's lowest site, and any undistorted rival of a distorted one, were relaxed again by r²SCAN in a wider cell, with spin where they had it and values on 4×4. The meshes leave a change of under about 0.03 eV between the densities unresolved. A site has spin only where a moment is given. Nothing has spin–orbit coupling.", "check_against_measurements": "Eight partition energies, of B, P and As between Si or Ge and SiGe and of Be and Zn at junctions on GaAs and InP, were compared with values worked out from measured concentrations, after scaling to the measured alloy where that differed. r²SCAN had the preferred side right in all eight and missed them by 0.05 eV (root mean square), and HSE06 by 0.07 eV, against 0.12 eV for guessing no preference. Arsenic was tested only against Ge, and the values on Si are means over two ordered alloys, of which that with 25% Ge gave P no preference. No measurement tested the segregation energies to the interface itself, the shifts, the offsets, any interstitial, any other dopant or host, or any other sort of junction.", "numerical_checks": "In 13 cases at such junctions, r²SCAN single points in VASP came within 0.02 eV of our DFT code's for one segregation energy each and any shift, and a finer k-mesh moved those by up to 0.02 eV. A longer search found no lower site for that energy. In eight more, with Li, Na, Cu, Br, Tl, Pb, Sc and Cd, r²SCAN in VASP came within 0.03 eV.", "limits": "This is one ordered interface at 0 K, with one dopant atom in each cell. It has no steps, dislocations, vacancies, clusters or second phases, which can dominate a real sample, and nothing tests whether so much of the dopant would dissolve.", "interface": "Calculated figures here are r²SCAN's, unless another method is named. The cell is a coherent (001) superlattice of 27 Å of Si and 29 Å of Ge, in the diamond structure, at r²SCAN's lattice constant of Si (a = 5.444 Å). The Ge is compressed by 4.1% in the plane. In r²SCAN the clean cell has a gap of only 0.17 eV on a k-mesh through Γ, so a small shift of the bands can move charge between the layers. The atoms and the period were relaxed in r²SCAN from the ideal lattice's sites. No intermixed or stepped interface was tried, and there are no dislocations.", "definitions": "The segregation energy is that of the cell with Te on the lowest site found at the interface, less that with it on the lowest found in one side's interior, both in place of Ge or Si. It is negative where the dopant prefers the interface, which reaches from about 3.6 Å under the boundary to 2.9 Å over it. The boundary is the height at which Si, below, meets Ge. The energies in sites count from that lowest site at the interface. Every cell is neutral and has one dopant, so in an interior too the dopants form a sheet. Its carriers can pass to the other side, 1 to 2 nm away, so that reference isn't a bulk crystal's at a set Fermi level. The shift is the rise that the dopant gives to the bands of Ge against those of Si, from the electrostatic potential at each side's deep atoms, followed along its slope to the boundary. Only one of the cell's two interfaces is doped. An offset is the edge of Ge less that of Si. Te was also tried as an interstitial, with DFT only where the potential put that near the lowest. Sites that replace different atoms are compared at the chemical potentials that the crystals Si and Ge set.", "warnings": ["Some of these results are doubtful; see the notes after them."], "dopant_density_in_1e14_per_cm2": 1.69, "segregation_energy_eV": {"from the interior of Si": {"r2SCAN": 0.01, "HSE06": 0.01}, "from the interior of Ge": {"r2SCAN": -0.12, "HSE06": -0.09}}, "band_offset_shift_eV": {"r2SCAN": null, "HSE06": null}, "lowest_site_at_the_interface": {"relaxed_in": "r2SCAN", "place": "the third atomic layer of Si", "sort": "in place of Si", "height_over_the_boundary_A": -3.4, "neighbours": "2 Si at 2.53 Å", "replaces_atom": 69, "an_atom_beside_it_bonds_to_one_beside_its_copy_in_the_next_cell": true, "largest_move_of_another_atom_A": 0.8}, "partition_energy_eV": {"inside Ge less inside Si": {"r2SCAN": 0.13, "HSE06": 0.11}}, "band_offsets_eV": {"r2SCAN": {"clean": {"valence": 0.81, "conduction": 0.32}}, "HSE06": {"clean": {"valence": 0.87, "conduction": 0.27}}}, "at_a_lower_density_in_r2SCAN": {"dopant_density_in_1e14_per_cm2": 0.84, "segregation_energy_eV": {"from the interior of Si": 0.05, "from the interior of Ge": -0.19}, "band_offset_shift_eV": null, "neighbours_at_the_interface": "4 Si at 2.67 to 2.68 Å"}, "sites": [{"relaxed_in": "r2SCAN", "place": "the interior of Si", "sort": "in place of Si", "height_over_the_boundary_A": -14.3, "neighbours": "2 Si at 2.53 Å", "replaces_atom": 37, "an_atom_beside_it_bonds_to_one_beside_its_copy_in_the_next_cell": true, "largest_move_of_another_atom_A": 0.8, "counts_as_the_interface": false, "energy_eV": {"r2SCAN": -0.01, "HSE06": -0.01}}, {"relaxed_in": "r2SCAN", "place": "the sixth atomic layer of Si", "sort": "in place of Si", "height_over_the_boundary_A": -7.5, "neighbours": "2 Si at 2.53 Å", "replaces_atom": 57, "an_atom_beside_it_bonds_to_one_beside_its_copy_in_the_next_cell": true, "largest_move_of_another_atom_A": 0.8, "counts_as_the_interface": false, "energy_eV": {"r2SCAN": -0.01}}, {"relaxed_in": "r2SCAN", "place": "the third atomic layer of Si", "sort": "in place of Si", "height_over_the_boundary_A": -3.4, "neighbours": "2 Si at 2.53 Å", "replaces_atom": 69, "an_atom_beside_it_bonds_to_one_beside_its_copy_in_the_next_cell": true, "largest_move_of_another_atom_A": 0.8, "counts_as_the_interface": true, "energy_eV": {"r2SCAN": 0.0, "HSE06": 0.0}, "band_offset_shift_eV": {"r2SCAN": null, "HSE06": null}}, {"relaxed_in": "r2SCAN", "place": "the second atomic layer of Si", "sort": "in place of Si", "height_over_the_boundary_A": -2.0, "neighbours": "2 Si at 2.53 Å", "replaces_atom": 73, "an_atom_beside_it_bonds_to_one_beside_its_copy_in_the_next_cell": true, "largest_move_of_another_atom_A": 0.8, "counts_as_the_interface": true, "energy_eV": {"r2SCAN": 0.02, "HSE06": 0.02}, "band_offset_shift_eV": {"r2SCAN": null, "HSE06": null}}, {"relaxed_in": "r2SCAN", "place": "the first atomic layer of Si", "sort": "in place of Si", "height_over_the_boundary_A": -0.7, "neighbours": "2 Si at 2.52 Å", "replaces_atom": 77, "an_atom_beside_it_bonds_to_one_beside_its_copy_in_the_next_cell": true, "largest_move_of_another_atom_A": 0.8, "counts_as_the_interface": true, "energy_eV": {"r2SCAN": 0.07}, "band_offset_shift_eV": {"r2SCAN": null}}, {"relaxed_in": "r2SCAN", "place": "the first atomic layer of Ge", "sort": "in place of Ge", "height_over_the_boundary_A": 0.7, "neighbours": "2 Si at 2.51 Å", "replaces_atom": 81, "an_atom_beside_it_bonds_to_one_beside_its_copy_in_the_next_cell": true, "largest_move_of_another_atom_A": 0.8, "counts_as_the_interface": true, "energy_eV": {"r2SCAN": 0.02}, "band_offset_shift_eV": {"r2SCAN": null}}, {"relaxed_in": "r2SCAN", "place": "the interior of Ge", "sort": "in place of Ge", "height_over_the_boundary_A": 13.8, "neighbours": "2 Ge at 2.56 Å", "replaces_atom": 117, "an_atom_beside_it_bonds_to_one_beside_its_copy_in_the_next_cell": true, "largest_move_of_another_atom_A": 0.8, "counts_as_the_interface": false, "energy_eV": {"r2SCAN": 0.12, "HSE06": 0.09}}], "change_in_an_electrons_potential_energy": {"about": "In r²SCAN, with the dopant on that lowest site: the median over the other atoms in slices of 4 Å, against the deep atoms of Si.", "height_over_the_boundary_A": [-26, -22, -18, -14, -10, -6, -2, 2, 7, 10, 14, 18, 22, 25, 28], "eV": [0.05, 0.04, 0.02, 0.01, -0.01, -0.05, 0.09, 0.12, 0.12, 0.1, 0.09, 0.08, 0.07, 0.06, 0.05]}, "why_null": ["For r²SCAN's shift, HSE06's shift and a shift in sites: a site's form may exist only in a dense sheet, and no wider cell bore it out.", "For the lower density's shift: the doped cell has a partly filled band or bent bands, so that the shift depends on where it's read."], "structures": {"about": "Cartesian positions in Å, both relaxed in r²SCAN. The doped one has the lowest site at the interface, and began from PET-MAD's relaxed structure. Atoms count from 1.", "cell": [[7.6995, 0.0, 0.0], [0.0, 7.6995, 0.0], [0.0, 0.0, 56.3538]], "boundary_z": 27.24, "clean": ["Si -0.001 0.001 0.698", "Si -0.001 3.850 0.698", "Si 3.849 0.000 0.698", "Si 3.849 3.850 0.699", "Si 1.924 0.000 2.054", "Si 1.924 3.850 2.054", "Si 5.774 0.000 2.054", "Si 5.774 3.850 2.054", "Si 1.924 1.925 3.415", "Si 1.924 5.775 3.416", "Si 5.774 1.925 3.415", "Si 5.774 5.775 3.416", "Si -0.001 1.925 4.776", "Si -0.001 5.775 4.776", "Si 3.849 1.925 4.776", "Si 3.849 5.775 4.776", "Si -0.001 0.000 6.136", "Si -0.001 3.850 6.136", "Si 3.849 0.000 6.137", "Si 3.849 3.850 6.136", "Si 1.924 0.000 7.497", "Si 1.924 3.850 7.497", "Si 5.774 0.001 7.497", "Si 5.774 3.850 7.497", "Si 1.924 1.925 8.858", "Si 1.924 5.775 8.857", "Si 5.774 1.926 8.857", "Si 5.774 5.775 8.857", "Si -0.001 1.925 10.218", "Si -0.001 5.775 10.218", "Si 3.849 1.925 10.218", "Si 3.849 5.775 10.218", "Si -0.001 0.000 11.578", "Si -0.001 3.850 11.578", "Si 3.849 0.000 11.578", "Si 3.849 3.850 11.578", "Si 1.924 0.000 12.939", "Si 1.924 3.850 12.939", "Si 5.774 0.000 12.939", "Si 5.774 3.850 12.939", "Si 1.924 1.925 14.299", "Si 1.924 5.775 14.299", "Si 5.774 1.925 14.299", "Si 5.774 5.775 14.299", "Si -0.001 1.925 15.660", "Si -0.001 5.774 15.660", "Si 3.849 1.925 15.660", "Si 3.849 5.775 15.660", "Si -0.001 0.000 17.020", "Si -0.001 3.850 17.020", "Si 3.849 0.000 17.020", "Si 3.849 3.850 17.020", "Si 1.924 0.000 18.381", "Si 1.924 3.850 18.381", "Si 5.774 0.000 18.381", "Si 5.774 3.850 18.381", "Si 1.925 1.925 19.741", "Si 1.924 5.775 19.741", "Si 5.774 1.925 19.741", "Si 5.774 5.775 19.741", "Si 0.000 1.924 21.102", "Si -0.001 5.774 21.102", "Si 3.850 1.924 21.102", "Si 3.849 5.774 21.101", "Si -0.001 -0.001 22.462", "Si -0.001 3.849 22.462", "Si 3.849 -0.001 22.462", "Si 3.849 3.849 22.462", "Si 1.924 -0.001 23.822", "Si 1.924 3.849 23.823", "Si 5.773 0.000 23.822", "Si 5.774 3.849 23.823", "Si 1.924 1.924 25.184", "Si 1.925 5.774 25.184", "Si 5.774 1.924 25.184", "Si 5.774 5.774 25.184", "Si -0.001 1.924 26.540", "Si 0.000 5.774 26.540", "Si 3.849 1.924 26.540", "Si 3.849 5.774 26.540", "Ge -0.002 -0.001 27.943", "Ge -0.001 3.849 27.943", "Ge 3.848 -0.001 27.943", "Ge 3.849 3.849 27.943", "Ge 1.923 0.000 29.405", "Ge 1.924 3.849 29.405", "Ge 5.773 -0.001 29.405", "Ge 5.774 3.850 29.404", "Ge 1.925 1.925 30.861", "Ge 1.925 5.774 30.861", "Ge 5.775 1.925 30.861", "Ge 5.775 5.774 30.861", "Ge 0.000 1.925 32.319", "Ge 0.000 5.775 32.319", "Ge 3.850 1.925 32.318", "Ge 3.850 5.774 32.319", "Ge -0.001 0.000 33.777", "Ge -0.001 3.850 33.777", "Ge 3.849 0.000 33.776", "Ge 3.848 3.849 33.777", "Ge 1.924 0.001 35.235", "Ge 1.924 3.850 35.235", "Ge 5.774 0.000 35.235", "Ge 5.774 3.850 35.235", "Ge 1.925 1.925 36.694", "Ge 1.924 5.775 36.692", "Ge 5.775 1.925 36.693", "Ge 5.774 5.775 36.693", "Ge 0.000 1.924 38.151", "Ge -0.001 5.775 38.151", "Ge 3.850 1.926 38.151", "Ge 3.849 5.775 38.151", "Ge 0.000 0.000 39.610", "Ge -0.001 3.850 39.609", "Ge 3.849 0.001 39.609", "Ge 3.849 3.851 39.609", "Ge 1.925 0.001 41.067", "Ge 1.924 3.851 41.067", "Ge 5.774 0.000 41.067", "Ge 5.774 3.850 41.067", "Ge 1.924 1.926 42.525", "Ge 1.924 5.775 42.525", "Ge 5.774 1.925 42.525", "Ge 5.774 5.774 42.526", "Ge -0.001 1.926 43.983", "Ge -0.001 5.775 43.983", "Ge 3.849 1.925 43.983", "Ge 3.849 5.775 43.983", "Ge 0.000 0.001 45.441", "Ge 0.000 3.850 45.441", "Ge 3.850 0.000 45.441", "Ge 3.850 3.850 45.442", "Ge 1.925 0.000 46.899", "Ge 1.925 3.849 46.899", "Ge 5.775 0.001 46.899", "Ge 5.775 3.851 46.900", "Ge 1.924 1.925 48.357", "Ge 1.924 5.774 48.357", "Ge 5.773 1.926 48.357", "Ge 5.774 5.776 48.357", "Ge -0.001 1.925 49.815", "Ge 0.000 5.775 49.816", "Ge 3.849 1.925 49.816", "Ge 3.849 5.775 49.815", "Ge 0.000 0.001 51.274", "Ge 0.000 3.850 51.273", "Ge 3.850 0.000 51.273", "Ge 3.850 3.851 51.273", "Ge 1.925 0.001 52.732", "Ge 1.925 3.850 52.731", "Ge 5.775 0.000 52.731", "Ge 5.775 3.850 52.731", "Ge 1.924 1.926 54.187", "Ge 1.924 5.775 54.187", "Ge 5.774 1.925 54.187", "Ge 5.774 5.775 54.187", "Ge -0.001 1.925 55.649", "Ge -0.001 5.775 55.649", "Ge 3.849 1.925 55.649", "Ge 3.849 5.775 55.649"], "doped": ["Si 0.002 0.001 0.689", "Si 0.002 3.850 0.689", "Si 3.852 0.001 0.689", "Si 3.852 3.850 0.689", "Si 1.927 0.001 2.039", "Si 1.927 3.850 2.039", "Si 5.777 0.001 2.039", "Si 5.777 3.850 2.039", "Si 1.927 1.925 3.395", "Si 1.927 5.775 3.395", "Si 5.777 1.925 3.395", "Si 5.777 5.775 3.395", "Si 0.003 1.925 4.750", "Si 0.003 5.775 4.750", "Si 3.852 1.925 4.750", "Si 3.852 5.775 4.750", "Si 0.003 0.001 6.105", "Si 0.003 3.850 6.104", "Si 3.851 0.001 6.105", "Si 3.851 3.850 6.104", "Si 1.927 0.001 7.460", "Si 1.927 3.850 7.460", "Si 5.777 0.000 7.458", "Si 5.777 3.850 7.458", "Si 1.927 1.925 8.815", "Si 1.927 5.775 8.815", "Si 5.777 1.926 8.812", "Si 5.777 5.775 8.812", "Si 0.001 1.926 10.168", "Si 0.001 5.775 10.168", "Si 3.854 1.926 10.169", "Si 3.854 5.775 10.169", "Si 0.000 0.001 11.523", "Si 0.000 3.850 11.524", "Si 3.855 0.001 11.523", "Si 3.854 3.850 11.524", "Si 1.927 0.000 12.872", "Si 1.927 3.850 12.874", "Si 5.777 0.001 12.882", "Si 5.777 3.850 12.883", "Si 1.927 1.924 14.226", "Si 1.927 5.776 14.226", "Si 5.777 1.925 14.239", "Si 5.777 5.775 14.239", "Si 0.009 1.924 15.587", "Si 0.010 5.776 15.587", "Si 3.845 1.924 15.587", "Si 3.845 5.776 15.587", "Si 0.011 0.001 16.944", "Si 0.014 3.850 16.939", "Si 3.844 0.001 16.944", "Si 3.841 3.850 16.939", "Si 1.927 0.001 18.316", "Si 1.927 3.851 18.316", "Si 5.777 0.001 18.282", "Si 5.777 3.851 18.270", "Si 1.927 1.926 19.678", "Si 1.927 5.776 19.678", "Si 5.777 1.931 19.623", "Si 5.777 5.770 19.623", "Si -0.023 1.946 21.006", "Si -0.023 5.756 21.006", "Si 3.878 1.946 21.006", "Si 3.878 5.756 21.006", "Si -0.095 0.001 22.315", "Si -0.035 3.851 22.388", "Si 3.950 0.001 22.315", "Si 3.890 3.851 22.388", "Te 1.927 0.001 23.837", "Si 1.927 3.851 23.642", "Si 5.777 0.001 23.816", "Si 5.777 3.851 23.805", "Si 1.927 2.643 25.608", "Si 1.927 5.060 25.608", "Si 5.777 1.934 25.183", "Si 5.777 5.768 25.183", "Si -0.057 1.977 26.625", "Si -0.057 5.725 26.625", "Si 3.912 1.976 26.624", "Si 3.912 5.726 26.625", "Ge 0.010 0.001 27.962", "Ge -0.112 3.851 28.097", "Ge 3.844 0.001 27.962", "Ge 3.967 3.851 28.097", "Ge 1.927 0.001 29.444", "Ge 1.927 3.851 29.424", "Ge 5.777 0.001 29.435", "Ge 5.777 3.851 29.655", "Ge 1.927 1.934 30.900", "Ge 1.927 5.768 30.900", "Ge 5.777 1.868 30.979", "Ge 5.777 5.834 30.979", "Ge 0.024 1.906 32.391", "Ge 0.024 5.796 32.391", "Ge 3.831 1.906 32.391", "Ge 3.831 5.796 32.391", "Ge 0.029 0.001 33.864", "Ge 0.003 3.851 33.825", "Ge 3.826 0.001 33.864", "Ge 3.851 3.851 33.824", "Ge 1.927 0.001 35.338", "Ge 1.927 3.851 35.285", "Ge 5.777 0.001 35.286", "Ge 5.777 3.851 35.282", "Ge 1.927 1.940 36.761", "Ge 1.927 5.761 36.761", "Ge 5.777 1.927 36.741", "Ge 5.777 5.774 36.741", "Ge -0.003 1.931 38.204", "Ge -0.003 5.770 38.204", "Ge 3.857 1.931 38.204", "Ge 3.857 5.770 38.204", "Ge 0.002 0.001 39.653", "Ge -0.004 3.851 39.663", "Ge 3.853 0.001 39.653", "Ge 3.858 3.851 39.663", "Ge 1.927 0.001 41.106", "Ge 1.927 3.851 41.109", "Ge 5.777 0.001 41.108", "Ge 5.777 3.850 41.121", "Ge 1.927 1.925 42.562", "Ge 1.927 5.776 42.562", "Ge 5.777 1.922 42.567", "Ge 5.777 5.779 42.567", "Ge 0.004 1.924 44.018", "Ge 0.004 5.777 44.018", "Ge 3.851 1.924 44.018", "Ge 3.851 5.777 44.018", "Ge 0.004 0.001 45.472", "Ge 0.003 3.850 45.470", "Ge 3.851 0.001 45.472", "Ge 3.852 3.850 45.470", "Ge 1.927 0.001 46.927", "Ge 1.927 3.850 46.924", "Ge 5.777 0.001 46.924", "Ge 5.777 3.850 46.923", "Ge 1.927 1.926 48.378", "Ge 1.927 5.774 48.379", "Ge 5.777 1.926 48.377", "Ge 5.777 5.775 48.377", "Ge 0.002 1.926 49.831", "Ge 0.002 5.775 49.831", "Ge 3.852 1.926 49.831", "Ge 3.852 5.775 49.831", "Ge 0.002 0.001 51.284", "Ge 0.002 3.850 51.285", "Ge 3.852 0.001 51.284", "Ge 3.852 3.850 51.285", "Ge 1.927 0.001 52.737", "Ge 1.927 3.850 52.737", "Ge 5.777 0.001 52.737", "Ge 5.777 3.850 52.738", "Ge 1.927 1.925 54.188", "Ge 1.927 5.775 54.188", "Ge 5.777 1.925 54.188", "Ge 5.777 5.775 54.188", "Ge 0.002 1.925 55.645", "Ge 0.002 5.775 55.645", "Ge 3.852 1.925 55.645", "Ge 3.852 5.775 55.645"]}, "notes_on_the_results": {"warnings": ["On one or more of the main sites, an atom beside Te bonds to one beside its copy in the next cell. A lone dopant may not be able to take that form, so any values at the lower density are the better guide."]}, "run_times": ["r²SCAN relaxation in our DFT code, 33 runs (160 atoms): 106 to 542 s each on 16 vCPUs (AMD EPYC).", "search of the dopant's sites with the learned potential PET-MAD (160 atoms): 290 s on 16 vCPUs (Intel Xeon).", "r²SCAN single point in our DFT code, 19 runs (2 to 160 atoms): 4 to 351 s each on 16 vCPUs (AMD EPYC).", "r²SCAN single point in our DFT code, 12 runs (160 to 320 atoms): 180 to 427 s each on 32 vCPUs (AMD EPYC).", "HSE06 single point in our DFT code, 10 runs (160 atoms): 99 to 317 s each on 32 vCPUs (AMD EPYC).", "HSE06 single point in our DFT code, 2 runs (2 atoms): 7 to 8 s each on 16 vCPUs (AMD EPYC).", "r²SCAN relaxation in our DFT code, 4 runs (320 atoms): 99 to 434 s each on 32 vCPUs (AMD EPYC).", "r²SCAN band edges of a bulk crystal in our DFT code, 4 runs (2 atoms): 4 to 6 s each on 16 vCPUs (AMD EPYC).", "HSE06 band edges of a bulk crystal in our DFT code, 2 runs (2 atoms): 6 to 8 s each on 16 vCPUs (AMD EPYC)."]}